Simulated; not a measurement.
{"formula": "RhSnF6", "space_group": "P-1", "property": "relaxed structure and formation energy", "method": {"name": "r²SCAN", "program": "dft", "known_error": "On oxides and halides in our tests, it missed measured formation enthalpies by 0.07 eV per atom and volumes by 1% on average. Its competing phases and elements may have used any of our builds. Put on one zero, their energies agreed within 0.13 meV per atom in nine of ten, but about one magnetic run in fifty ended in another state."}, "notes": ["The values with spin–orbit coupling rest on a further run, with no atom moved and the spins started along c. All the others leave it out.", "The hull is built from a list of measured and predicted phases of these elements, in the same method. Most of those were relaxed by a learned potential and then loosely by DFT, which in a few left the potential's cell as it was.", "In our tests the cohesive energies of 22 transition metals missed by 0.4 eV per atom on average, and a compound carries its elements' errors in proportion.", "A label such as F1 counts that element's sites, in the structure's order.", "The formation energy is relative to fcc Rh, grey Sn and F₂ molecules.", "The magnetic orders were compared without spin–orbit coupling, which is strong on Rh, and can change which is lowest.", "r²SCAN can choose the wrong magnetic order, or give one to a crystal that really has none."], "caution": "Some of these results are doubtful; see the notes after them.", "structure": {"cell": {"a": 5.062, "b": 5.143, "c": 5.526, "alpha": 64.27, "beta": 89.51, "gamma": 61.48}, "sites": [["Rh", "1a", 0, 0, 0], ["Sn", "1f", 0.5, 0, 0.5], ["F", "2i", 0.1121, 0.143, 0.2566], ["F", "2i", 0.2493, 0.1573, 0.7436], ["F", "2i", 0.4301, 0.45, 0.2736]], "relaxed_in": "r²SCAN", "before_relaxation": {"source": "a calculated one from the Alexandria database", "space_group": "P-1", "cell": {"a": 5.216, "b": 5.311, "c": 5.626, "alpha": 63.55, "beta": 89.7, "gamma": 61.44}, "sites": [["Rh", "1a", 0, 0, 0], ["Sn", "1f", 0.5, 0, 0.5], ["F", "2i", 0.1173, 0.1334, 0.2561], ["F", "2i", 0.2509, 0.144, 0.7469], ["F", "2i", 0.4111, 0.457, 0.2711]]}}, "values": {"formation_energy_eV_per_atom": -2.19, "energy_above_hull_meV_per_atom": 53, "cohesive_energy_eV_per_atom": 3.94, "band_gap_eV": 1.08, "gap_is_direct": false, "least_direct_gap_eV": 1.22, "density_g_per_cm3": 5.05, "volume_Å3_per_atom": 13.78, "magnetic_order": "ferromagnetic", "kind_of_order_is_decided_in_this_method": false, "net_moment_μB_per_formula_unit": 1.0, "formation_energy_with_spin_orbit_eV_per_atom": -2.189, "band_gap_with_spin_orbit_eV": 1.03, "dimensions_of_bonding": 3, "is_polar": false, "nearest_neighbours_Å": {"Sn–F": 1.94, "Rh–F": 2.05}, "neighbours": {"Rh": "6 F (4 at 2.05 and 2 at 2.34 Å) [RhF₆ octahedron, uneven bonds, angles 87 to 93°]", "Sn": "6 F (2 at 1.94 and 4 at 2.00 Å) [SnF₆ octahedron]", "F1": "1 Sn at 2.00 Å and 1 Rh at 2.05 Å (Sn–F–Rh 137°)", "F2": "1 Sn at 2.00 Å and 1 Rh at 2.05 Å (Sn–F–Rh 134°)", "F3": "1 Sn at 1.94 Å and 1 Rh at 2.34 Å (Sn–F–Rh 137°)"}, "shortest_distances_of_other_pairs_Å": {"Rh–Sn": 3.73}, "lowest_mixture_of_other_formulas": [{"formula": "SnF4", "space_group": "I4/mmm", "share_of_atoms": 0.625, "formation_energy_eV_per_atom": -2.623, "structure_is_from": "the Materials Project"}, {"formula": "RhF3", "space_group": "R-3c", "share_of_atoms": 0.333, "formation_energy_eV_per_atom": -1.811, "structure_is_from": "the Materials Project"}, {"formula": "Rh", "share_of_atoms": 0.042}], "energy_above_that_mixture_meV_per_atom": 53}, "notes_on_the_results": {"notes": ["DFT reaches this structure both by itself and after a learned potential has taken the relaxation's first steps. No distortion of lower symmetry was looked for, except any that an order of spins or orbitals brings, so the crystal may be unstable against one.", "Another state ties with parallel spins, which are shown by convention.", "The lowest orders that were compared lie within 1 meV per magnetic atom of each other, so in this method the crystal would order only below about 10 K, if at all, unless other pairs of spins couple more strongly.", "Through its 6 F, Rh shares corners with 6 Sn. Through its 6 F, Sn shares corners with 6 Rh.", "No other structure of this formula was found to lie lower.", "The magnetic order is undecided, since the lowest states are too close to rank with confidence.", "The gap depends on the order: in r²SCAN and on the same k-points, another state, with opposed spins and no net moment, has a gap that is 0.20 eV wider.", "The band gap is indirect, from Γ to a point near k = (0.47, 0.25, 0.51). Both edges of the gap belong to the majority spin. The least direct gap within one spin lies at a point near k = (0.51, 0.26, 0.49). Here k is in the reciprocal axes of the conventional cell.", "Without a U, the gap in r²SCAN of a compound with moments on an open d shell can be several times too narrow."]}, "run_times": {"relaxation_and_ground_state": ["The learned potential PET-MAD, first guess at the structure, which DFT may not use (8 atoms): 17 s on 4 vCPUs (AMD EPYC).", "r²SCAN single point, 14 runs: from 7 s (8 atoms, 100 k-points, light settings) to 18 s (8 atoms, 100 k-points, spin-polarised) on 4 vCPUs (AMD EPYC), summing to 2.7 min.", "r²SCAN single point, 3 runs (spin-polarised): from 13 s (8 atoms, 392 k-points) to 16 s (16 atoms, 196 k-points) on 16 vCPUs (AMD EPYC), summing to 43 s.", "r²SCAN relaxation, 2 runs (8 atoms, spin-polarised): 12 s (100 k-points, 8 steps) and 22 s (180 k-points, 11 steps) on 16 vCPUs (AMD EPYC).", "r²SCAN single point with band energies, 2 runs (8 atoms, 392 k-points, spin-polarised): 13 s (bands at 23 k-points) and 18 s (bands at 260 k-points) on 16 vCPUs (AMD EPYC).", "r²SCAN single point with band energies (8 atoms, 60 k-points, bands at 19 k-points, spin-polarised): 12 s on 4 vCPUs (AMD EPYC).", "r²SCAN+SOC single point with band energies (8 atoms, 60 k-points, bands at 19 k-points): 10 s on 16 vCPUs (AMD EPYC).", "Together these used 44 vCPU-minutes."]}}